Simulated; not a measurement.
{"formula": "CoIn2Se4", "space_group": "I-42m", "property": "magnetic ground state among collinear orders", "method": {"name": "r²SCAN+rVV10", "program": "dft", "known_error": "On insulators without a U in our tests, it told rightly whether a magnet has a net moment or is an antiferromagnet in 124 of 135, missed measured ordered moments by 0.4 μB on average, and gave an order to 9 of 22 that really have none. Its competing phases and elements may have used any of our builds. Put on one zero, their energies agreed within 0.13 meV per atom in nine of ten, but about one magnetic run in fifty ended in another state."}, "notes": ["The moments are spins alone, and a site's is that within a sphere whose radius is about 0.4 of its atom's shortest bond.", "Without a U, the gap in r²SCAN+rVV10 of a compound with moments on an open d shell can be several times too narrow."], "caution": "Some of these results are doubtful; see the notes after them.", "structure": {"cell": {"a": 5.773, "c": 11.208}, "sites": [["Co", "2a", 0, 0, 0], ["In", "4d", 0, 0.5, 0.25], ["Se", "8i", 0.2429, 0.2429, 0.3937]], "relaxed_in": "r²SCAN+rVV10", "starting_structure": "a calculated one from the Open Quantum Materials Database"}, "values": {"magnetic_order": "antiferromagnetic", "kind_of_order_is_decided_in_this_method": true, "net_moment_μB_per_formula_unit": 0.0, "site_moments_μB": {"Co": [2.36, -2.36], "Se": [0.04, -0.04]}, "list_of_orders": [{"order": "the ground state's order (spins opposed in half of the Co–Co pairs at 5.77 Å and half at 6.93 Å)", "energy_meV_per_magnetic_atom": -12.9}, {"order": "spins opposed in none of the Co–Co pairs at 5.77 Å and all at 6.93 Å", "energy_meV_per_magnetic_atom": -6.4}, {"order": "spins opposed in all of the Co–Co pairs at 5.77 Å and half at 6.93 Å", "energy_meV_per_magnetic_atom": -3.3}, {"order": "parallel spins", "energy_meV_per_magnetic_atom": 0}]}, "ground_state": {"method": "r²SCAN+rVV10", "program": "dft", "energy_above_hull_meV_per_atom": 0}, "notes_on_the_results": {"notes": ["By their coarse meshes of k-points, the list's energies can be several meV off.", "Spins are opposed in half of the Co–Co pairs at 5.77 Å and in half at 6.93 Å. The spins form alternating (101) layers, 5.1 Å apart.", "This is the lowest state found from five collinear starts. The list's distances and energies, per Co, are from rougher runs with fewer k-points, on the structure relaxed from parallel spins. With the full k-points, and relaxed only where that promised a gain, this state lies 12.1 meV per Co below parallel spins. Relaxing this order promised next to no gain, so its structure is the one to which the parallel start relaxed. The list leaves out the state without moments, which lies at +1872."]}}